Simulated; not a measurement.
{"formula": "Na3NdAc2Se6", "space_group": "C2/m", "property": "relaxed structure and formation energy", "method": {"name": "r²SCAN+rVV10", "program": "our DFT code", "known_error": "On compounds with a large volume per atom in our tests, it missed measured formation enthalpies by 0.06 eV per atom and volumes by 1.7% on average."}, "notes": ["A learned potential took the relaxation's first steps, and DFT finished it. No distortion of lower symmetry was looked for, except any that an order of spins or orbitals brings, so the crystal may be unstable against one.", "The values with spin–orbit coupling rest on a further run, with no atom moved. All the others leave it out. In our tests on six compounds, our DFT code and VASP differed by 0.01 eV per atom on average in the coupling's effect on the formation energy.", "The hull is built from a list of measured and predicted phases of these elements, in the same method. Most of those were relaxed by a learned potential and then loosely by DFT, which in a few left the potential's cell as it was.", "A label such as Na1 counts that element's sites, in the structure's order.", "The formation energy is relative to bcc Na, double hcp Nd, fcc Ac and trigonal Se.", "Our list of phases has no other structure of this formula, so none was compared.", "Nd is calculated as trivalent, with its 4f electrons held in the core, so their moment and levels are left out. Its PAW file is pslibrary's, regenerated with an added f projector that was set by agreement with VASP.", "Holding 4f in the core leaves false steps in formation energy from one lanthanide to the next. The energy above the hull mostly cancels these steps. A frozen 4f shell overstates the lanthanides' contraction. In our r²SCAN tests against measured cells, insulators' volumes were typically 2% too large with Pr or Nd and 1 to 2% too small with Dy to Tm, against 0.5% too large with Y, La or Lu.", "Actinium has no stable isotope, so this crystal is radioactive.", "The gap in r²SCAN+rVV10 is usually too narrow, but the 4f levels that are left out, above all Pr's and Tb's, can really lie inside a wide gap, and make the real one narrower still.", "Its values with spin–orbit coupling are our DFT code's without it, plus the changes that VASP finds in r²SCAN, since our DFT code can't add it with our PAW files that hold 4f electrons in the core."], "values": {"formation_energy_eV_per_atom": -1.98, "energy_above_hull_meV_per_atom": 7, "band_gap_eV": 2.42, "gap_is_direct": false, "least_direct_gap_eV": 2.55, "density_g_per_cm3": 5.45, "volume_Å3_per_atom": 28.99, "magnetic_order_without_4f_moments": "none", "formation_energy_with_spin_orbit_eV_per_atom": -1.967, "band_gap_with_spin_orbit_eV": 2.33, "least_direct_gap_with_spin_orbit_eV": 2.47, "dimensions_of_bonding": 3, "is_polar": false, "nearest_neighbours_Å": {"Nd–Se": 2.98, "Na–Se": 3.02, "Ac–Se": 3.08}, "neighbours": {"Na1": "6 Se (2 at 3.07 and 4 at 3.15 Å) [NaSe₆ octahedron]", "Na2": "6 Se at 3.02 to 3.20 Å [NaSe₆ octahedron]", "Nd": "6 Se (2 at 2.98 and 4 at 3.00 Å) [NdSe₆ octahedron, angles 85 to 95°]", "Ac": "6 Se (3 at 3.08, 2 at 3.10 and 1 at 3.11 Å) [AcSe₆ octahedron, angles 86 to 94°]", "Se1": "1 Nd at 2.98 Å, 3 Na (2 at 3.04 and 1 at 3.20 Å) and 2 Ac at 3.08 Å", "Se2": "3 Na at 3.07 Å and 3 Ac (2 at 3.10 and 1 at 3.11 Å)", "Se3": "2 Nd at 3.00 Å, 3 Na (1 at 3.02 and 2 at 3.15 Å) and 1 Ac at 3.08 Å"}, "lowest_mixture_of_other_formulas": [{"formula": "NaAcSe2", "space_group": "R-3m", "share_of_atoms": 0.667, "formation_energy_eV_per_atom": -2.0, "structure_is_by_analogy": true}, {"formula": "NaNdSe2", "space_group": "R-3m", "share_of_atoms": 0.333, "formation_energy_eV_per_atom": -1.959, "structure_is_from": "the Materials Project"}], "energy_above_that_mixture_meV_per_atom": 7}, "structure": {"cell": {"a": 18.757, "b": 4.405, "c": 8.57, "beta": 100.69}, "sites": [["Na", "2a", 0, 0, 0], ["Na", "4i", 0.3352, 0, 0.6683], ["Nd", "2c", 0, 0, 0.5], ["Ac", "4i", 0.3345, 0, 0.1721], ["Se", "4i", 0.1616, 0, 0.575], ["Se", "4i", 0.1662, 0, 0.0824], ["Se", "4i", 0.5011, 0, 0.2634]], "relaxed_in": "r²SCAN+rVV10", "before_relaxation": {"source": "a calculated one from the Alexandria database", "space_group": "C2/m", "cell": {"a": 19.023, "b": 4.44, "c": 8.695, "beta": 101.34}, "sites": [["Na", "2a", 0, 0, 0], ["Na", "4i", 0.3357, 0, 0.6687], ["Nd", "2c", 0, 0, 0.5], ["Ac", "4i", 0.3345, 0, 0.1719], ["Se", "4i", 0.1606, 0, 0.5778], ["Se", "4i", 0.1672, 0, 0.0799], ["Se", "4i", 0.5, 0, 0.2655]]}}, "notes_on_the_results": {"notes": ["Through its 6 Se, Na1 shares edges with 6 Na, 2 Nd and 4 Ac, and corners with 4 Nd and 2 Ac. Through its 6 Se, Na2 shares edges with 6 Na, 2 Nd and 4 Ac, and corners with 1 Nd and 5 Ac. Through its 6 Se, Nd shares edges with 6 Na, 2 Nd and 4 Ac, and corners with 6 Na. Through its 6 Se, Ac shares edges with 6 Na, 2 Nd and 4 Ac, and corners with 6 Na.", "No moments survive from a start with parallel spins.", "The band gap is indirect, from a point near k = (0.03, 0.11, 0.02) to the zone-boundary point k = (1, 0, 0). The least direct gap lies at a point near k = (0.5, 0, 0.08). Here k is in the reciprocal axes of the conventional cell.", "In VASP's r²SCAN, the gap with spin–orbit coupling is 2.37 eV, against 2.46 eV without it."]}, "run_times": {"relaxation_and_ground_state": ["The learned potential PET-OMat, first guess at the structure, which DFT may not use (12 atoms): 8 s on 4 vCPUs (AMD EPYC).", "Our DFT code, r²SCAN+rVV10 single point (12 atoms, 36 k-points, spin-polarised): 76 s on 4 vCPUs (Intel Xeon).", "Our DFT code, r²SCAN+rVV10 single point (12 atoms, 120 k-points): 20 s on 16 vCPUs (Intel Xeon).", "Our DFT code, r²SCAN+rVV10 relaxation (12 atoms, 36 k-points, 5 steps): 44 s on 16 vCPUs (Intel Xeon).", "Our DFT code, r²SCAN+rVV10 single point with band energies, 2 runs (12 atoms, 30 k-points): 22 s (bands at 43 k-points) and 32 s (bands at 64 k-points) on 16 vCPUs (Intel Xeon).", "Our DFT code, r²SCAN+rVV10 single point with band energies, 3 runs (12 atoms, 30 k-points, bands at 15 k-points): 47 to 67 s each on 4 vCPUs (Intel Xeon), summing to 2.8 min."]}}